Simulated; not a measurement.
{"formula": "MoRh3", "space_group": "P6_3/mmc", "property": "lattice thermal conductivity", "of": {"temperature_K": 600}, "method": {"name": "the phonons' Boltzmann equation with three-phonon, four-phonon and isotope scattering but none by electrons, and wave-like tunnelling between branches, on forces from r²SCAN", "program": "The DFT code, phono3py 4.13 and FourPhonon 1.3, with our own scripts for the force constants", "known_error": "In our test on six metals, against the lattice's part in published calculations that have the electrons' scattering, three came within 15% and three were about 2 to 4 times too high, and four carbides and nitrides that we checked for their high values were 4 to 9 times too high."}, "notes": ["The conductivity is a mean over directions, for the perfect lattice as it is at 0 K, whether or not that survives to this temperature.", "The force constants were fitted to the forces in 78 randomly displaced supercells, without the long-range forces of Born charges, which need a gap.", "In r²SCAN the crystal has no gap, or one of under 0.1 eV. Heat that electrons carry, which is most of a good metal's, is left out, and so is their scattering of phonons. In our test, InAs, InSb and black phosphorus, whose calculated gaps are under 0.1 eV, came within 13% of their measured conductivities. Cu, TiC and θ-TaN came within 15% of the lattice's part in published calculations that have that scattering, but W was 4 times as high. Al was about 2 to 3.5 times as high as published even without it.", "The strongest bonds set the cubic forces' share, which says little of a loosely held atom.", "The carriers' medians are weighted by the heat that each mode carries, and that of the free path needn't be the product of the other two. These medians follow whichever modes still carry the heat, so more scattering can raise them.", "Branches are counted from the lowest at each wavevector.", "The phonons' mesh has 1,573 wavevectors, and a listed mode's share of the heat is that of all its equivalent wavevectors together. The modes nearest Γ also stand for the longer waves that the mesh misses, so their shares, and those of the lowest frequencies, depend on the mesh. The four-phonon rates are sampled at random, so the lifetime and share of a mode that is scattered mostly that way can be far off.", "Tunnelling between branches is in the conductivity, and is left out of the shares of the heat and of the medians. Tunnelling isn't calculated again for any figure in grains, with one isotope or without four-phonon scattering.", "The grains' walls are taken to scatter every phonon.", "The heat capacity and the diffusivity too are the vibrations' alone.", "The supercells' electrons are smeared by 0.2 eV, which weakens any anomaly that comes from the Fermi surface.", "Wavevectors q are in the reciprocal axes of the conventional cell."], "structure": {"cell": {"a": 5.459, "c": 4.339}, "sites": [["Mo", "2c", "1/3", "2/3", 0.25], ["Rh", "6h", 0.8333, 0.6666, 0.25]], "relaxed_in": "r²SCAN", "starting_structure": "a measured one from the Crystallography Open Database"}, "values": {"conductivity_W_per_m_K": 8.6, "conductivity_by_axis_W_per_m_K": {"a": 7.0, "b": 7.0, "c": 12}, "isotopically_pure_conductivity_W_per_m_K": 9.0, "conductivity_in_100_nm_grains_W_per_m_K": 7.3, "lattice_thermal_diffusivity_mm2_per_s": 2.9, "isochoric_heat_capacity_MJ_per_m3_K": 2.91, "heat_carriers": {"median_free_path_nm": 11, "median_speed_km_per_s": 2.0, "median_lifetime_ps": 5.5, "percent_of_heat_capacity_that_carries_half_the_heat": 8.1}, "frequency_below_which_heat_is_carried_cm-1": {"50%": 142, "90%": 195}, "percent_of_heat_by_frequency_cm-1": {"0 to 50": 10, "50 to 75": 8, "75 to 100": 11, "100 to 125": 13, "125 to 150": 15, "150 to 175": 22, "175 to 200": 13, "200 to 225": 7, "over 225": 1}, "percent_of_heat_by_branch": {"1": 11, "2": 13, "3": 18, "4": 3, "5": 4, "6": 6, "7 to 24": 44}, "modes_that_carry_the_most_heat": [{"branch": 3, "at": "q = (1/11, 0, 1/13)", "equivalent_wavevectors": 12, "frequency_cm-1": 55, "speed_km_per_s": 6.1, "lifetime_ps": 12, "percent_of_heat": 2.5}, {"branch": 3, "at": "q = (1/11, 0, 0)", "equivalent_wavevectors": 6, "frequency_cm-1": 40, "speed_km_per_s": 6.2, "lifetime_ps": 19, "percent_of_heat": 2.2}, {"branch": 3, "at": "q = (0, 0, 1/13)", "equivalent_wavevectors": 2, "frequency_cm-1": 39, "speed_km_per_s": 6.6, "lifetime_ps": 23, "percent_of_heat": 1.1}, {"branch": 3, "at": "q = (2/11, 1/11, 1/13)", "equivalent_wavevectors": 24, "frequency_cm-1": 106, "speed_km_per_s": 5.1, "lifetime_ps": 4.8, "percent_of_heat": 1.0}, {"branch": 3, "at": "q = (1/11, 1/11, 1/13)", "equivalent_wavevectors": 12, "frequency_cm-1": 77, "speed_km_per_s": 5.8, "lifetime_ps": 6.8, "percent_of_heat": 1.0}, {"branch": 3, "at": "q = (1/11, 0, 2/13)", "equivalent_wavevectors": 12, "frequency_cm-1": 85, "speed_km_per_s": 5.8, "lifetime_ps": 6.9, "percent_of_heat": 1.0}, {"branch": 1, "at": "q = (1/11, 0, 1/13)", "equivalent_wavevectors": 12, "frequency_cm-1": 29, "speed_km_per_s": 3.4, "lifetime_ps": 16, "percent_of_heat": 0.9}, {"branch": 2, "at": "q = (1/11, 0, 1/13)", "equivalent_wavevectors": 12, "frequency_cm-1": 29, "speed_km_per_s": 3.4, "lifetime_ps": 16, "percent_of_heat": 0.9}], "heat_capacity_weighted_anharmonic_linewidth_percent_of_frequency": 0.83, "cubic_forces_at_classical_thermal_displacements_percent_of_harmonic": 20, "four_phonon_percent_of_heat_carrying_phonons_scattering": 25, "tunnelling_percent_of_conductivity": 4}, "ground_state": {"method": "r²SCAN", "program": "dft", "energy_above_hull_meV_per_atom": 0, "magnetic_order": "none"}, "notes_on_the_results": {"notes": ["The conductivity would be 44% higher without four-phonon scattering, and 3% lower in the relaxation-time approximation.", "Our own correction for the longest sound waves, which phono3py's mesh samples poorly, gives 4% of the conductivity.", "A separate calculation of its harmonic spectrum, by frozen waves, found no imaginary mode at its own wavevectors."]}, "run_times": {"this_property": ["Drawing of randomly displaced supercells: 1 s on 4 vCPUs (AMD EPYC).", "r²SCAN single point, 82 runs: from 17 s (24 atoms, 60 k-points) to 2.7 min (40 atoms, 45 k-points) on 16 vCPUs, summing to 73 min.", "phono3py and FourPhonon, phonon Boltzmann transport with three-phonon scattering and randomly sampled four-phonon processes, after a fit of force constants to given forces (8 atoms, 1,573 three-phonon q-points): 2.7 min on 16 vCPUs (Intel Xeon).", "Together these used 20 vCPU-hours."]}}